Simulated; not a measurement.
{"formula": "Sr2ScGeSe5", "space_group": "Cmc2_1", "property": "electric field gradients and quadrupole couplings", "method": {"name": "r²SCAN+rVV10", "program": "dft", "known_error": "In our tests on 74 crystals, 83 quadrupole couplings of various elements lay typically 10% from the measured ones, and within 25% four times in five, though small ones can be far off."}, "notes": ["The gradients are for atoms at rest. Vzz is the tensor's principal value of largest size. A coupling is the size of eQVzz/h, for the isotope's tabulated quadrupole moment Q (Stone, IAEA, INDC(NDS)-0833, 2021). A site's number counts its element's sites in the structure's order."], "caution": "Some of these results are doubtful; see the notes after them.", "values": {"sites": {"Sr1": {"Vzz_1e21_V_per_m2": 3.21, "asymmetry": 0.5, "isotope": "87Sr", "quadrupole_coupling_size_MHz": 23.7, "highest_NQR_line_MHz": 3.87}, "Sr2": {"Vzz_1e21_V_per_m2": -3.74, "asymmetry": 0.55, "isotope": "87Sr", "quadrupole_coupling_size_MHz": 27.6, "highest_NQR_line_MHz": 4.49}, "Sc": {"Vzz_1e21_V_per_m2": -2.21, "asymmetry": 0.94, "Vzz_axis": "towards a neighbouring Se", "isotope": "45Sc", "quadrupole_coupling_size_MHz": 11.8, "highest_NQR_line_MHz": 2.28}, "Ge": {"Vzz_1e21_V_per_m2": -7.57, "asymmetry": 0.86, "isotope": "73Ge", "quadrupole_coupling_size_MHz": 35.9, "highest_NQR_line_MHz": 5.61}, "Se1": {"Vzz_1e21_V_per_m2": 32.4, "asymmetry": 0.19}, "Se2": {"Vzz_1e21_V_per_m2": 8.13, "asymmetry": 0.58}, "Se3": {"Vzz_1e21_V_per_m2": 18.4, "asymmetry": 0.53}, "Se4": {"Vzz_1e21_V_per_m2": 1.43, "asymmetry": 0.07}, "Se5": {"Vzz_1e21_V_per_m2": 29.9, "asymmetry": 0.12}}}, "structure": {"cell": {"a": 4.291, "b": 17.792, "c": 12.308}, "sites": [["Sr", "4a", 0, 0.1192, 0], ["Sr", "4a", 0, 0.1266, 0.3641], ["Sc", "4a", 0, 0.2088, 0.6592], ["Ge", "4a", 0, 0.4421, 0.2416], ["Se", "4a", 0, 0.0486, 0.6494], ["Se", "4a", 0, 0.2945, 0.0205], ["Se", "4a", 0, 0.3116, 0.3119], ["Se", "4a", 0, 0.3538, 0.6794], ["Se", "4a", 0, 0.4988, 0.9154]], "relaxed_in": "r²SCAN+rVV10", "starting_structure": "a calculated one from the Alexandria database"}, "ground_state": {"method": "r²SCAN+rVV10", "program": "dft", "energy_above_hull_meV_per_atom": 58, "magnetic_order": "none"}, "notes_on_the_results": {"notes": ["At Sr1, Sr2, Ge, Se1, Se2, Se3, Se4 and Se5, a coarser mesh of k-points may change the gradient by up to a quarter, or by 0.04 × 10²¹ V/m² where it is small.", "Where the asymmetry is near 1, Vzz's sign and axis say little."]}, "run_times": {"this_property": ["r²SCAN+rVV10 single point with electric field gradients, 2 runs (18 atoms): 25 s (180 k-points) and 52 s (432 k-points) on 16 vCPUs (AMD EPYC)."]}}